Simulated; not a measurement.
{"formula": "MnFe2Ge3", "space_group": "Cmmm", "property": "Bader charges", "method": {"name": "r²SCAN, with Bader's analysis of the density", "program": "our DFT code", "known_error": "In our tests on over 100 crystals, our DFT code's and VASP's mean charges of an element differed by 0.01 e in the median, and by about 0.3 e at most, in perchlorates, where our DFT code's match a calculation with all the electrons."}, "notes": ["A Bader charge is not an oxidation state: in a salt it's usually smaller, and in an alloy it also counts how the atoms share the space.", "Our own script averages the atoms' charges, and gives any maximum of the density on a bond between two like atoms of a non-metal or metalloid to those atoms.", "Electrons between the atoms, as in an electride, count as an atom's unless the density has a maximum there.", "The remaining notes are on the crystal's structure and ground state.", "r²SCAN puts the magnetic metals Cr, Fe and Co too low in energy beside many of their compounds, so one that has been made can seem unstable, most of all where that element is among its competing phases.", "r²SCAN can give a metal moments that are too large, or that the real one lacks, and can choose the wrong order."], "values": {"mean_charges_e": {"Mn": 0.37, "Fe": 0.1, "Ge": -0.19}, "mean_basin_volumes_Å3": {"Mn": 10.9, "Fe": 11.4, "Ge": 18.2}}, "structure": {"cell": {"a": 4.949, "b": 8.704, "c": 4.101}, "sites": [["Mn", "2a", 0, 0, 0], ["Fe", "4e", 0.25, 0.25, 0], ["Ge", "2b", 0.5, 0, 0], ["Ge", "4j", 0, 0.1671, 0.5]], "relaxed_in": "r²SCAN", "starting_structure": "a calculated one from the Open Quantum Materials Database"}, "ground_state": {"method": "r²SCAN", "program": "our DFT code", "energy_above_hull_meV_per_atom": 54, "magnetic_order": "antiferromagnetic"}, "run_times": {"this_property": ["Our DFT code, r²SCAN single point with Bader charges (12 atoms, 500 k-points, spin-polarised): 23 s on 16 vCPUs (AMD EPYC)."]}}